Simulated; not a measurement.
{"formula": "C10H14N4O4S", "space_group": "Fdd2", "property": "spin–orbit splittings at the band edges", "method": {"name": "r²SCAN with spin–orbit coupling", "program": "dft", "known_error": "In our tests on 11 semiconductors with no atom heavier than tellurium, r²SCAN's split-off energies were typically 5% under the measured ones (in Carrier and Wei, arXiv:cond-mat/0403409), while its gaps are usually too narrow, and its spin splittings have had only one test against measurement (Sakano et al., arXiv:1205.3005)."}, "notes": ["The bands, and so the gap, were made self-consistent with spin–orbit coupling, with no atom moved.", "Coordinates of k are in the reciprocal axes of the conventional cell.", "The remaining notes are on the crystal's structure and ground state.", "In a crystal of molecules, the gap in r²SCAN+rVV10 was typically 35 to 45% narrower than by G₀W₀ in our tests."], "structure": {"cell": {"a": 12.583, "b": 16.471, "c": 11.981}, "sites": [["C", "16b", 0.0211, 0.1328, 0], ["C", "16b", 0.0757, 0.2224, 0.8549], ["C", "16b", 0.0792, 0.3482, 0.1387], ["C", "16b", 0.101, 0.0794, 0.9766], ["C", "16b", 0.0917, 0.4179, 0.0775], ["H", "16b", 0.0091, 0.336, 0.8277], ["H", "16b", 0.0374, 0.3766, 0.5649], ["H", "16b", 0.0142, 0.3074, 0.1189], ["H", "16b", 0.0567, 0.2615, 0.4554], ["H", "16b", 0.0402, 0.4322, 0.0079], ["H", "16b", 0.1079, 0.3057, 0.7352], ["H", "16b", 0.1079, 0.0243, 0.0249], ["O", "16b", 0.053, 0.062, 0.3547], ["O", "16b", 0.0812, 0.4595, 0.713], ["N", "16b", 0.0103, 0.2022, 0.9405], ["N", "16b", 0.0585, 0.2913, 0.7994], ["S", "8a", 0, 0, 0.2837]], "relaxed_in": "r²SCAN+rVV10", "starting_structure": "a measured one from the Crystallography Open Database"}, "values": {"r²SCAN_gap_without_the_coupling_eV": 3.28, "r²SCAN_gap_with_the_coupling_eV": 3.28, "valence_top_at": "zone-boundary point k = (0, 1, 0)", "conduction_bottom_at": "near k = (0, 0.67, 0)", "valence_spin_splitting_meV": 0, "conduction_spin_splitting_meV": 0}, "ground_state": {"method": "r²SCAN+rVV10", "program": "dft", "energy_above_hull_meV_per_atom": 149, "magnetic_order": "none"}, "notes_on_the_results": {"notes": ["Without the coupling, neither edge is a threefold level that lies clear of the other bands, so no split-off energy is given.", "Spins at the valence edge: the band's two branches lie within 1 meV of each other. At the zone-boundary point k = (0, 1, 0) the level is fourfold, or nearly, so no one linear coefficient describes it.", "Spins at the conduction edge: the band's two branches lie within 1 meV of each other. The edge lies 0.127 Å⁻¹ from the zone-boundary point k = (0, 1, 0), where time reversal makes them meet, and 5.8 meV lower than the band there. That is more than the splitting, so the edge has been moved by something else, and no linear coefficient describes it."]}, "run_times": {"this_property": ["r²SCAN single point (66 atoms, 16 k-points): 31 s on 4 vCPUs (Intel Xeon).", "r²SCAN single point (66 atoms, 75 k-points): 28 s on 16 vCPUs (Intel Xeon).", "r²SCAN single point with band energies, 2 runs (66 atoms, 16 k-points): 28 s (bands at 12 k-points) and 42 s (bands at 35 k-points) on 16 vCPUs (Intel Xeon).", "r²SCAN+SOC single point with band energies (66 atoms, 16 k-points, with a search for the band edges over many further k-points): 2.6 min on 16 vCPUs (Intel Xeon).", "Together these used 71 vCPU-minutes."]}}